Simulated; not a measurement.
{"formula": "HgZnS2", "space_group": "Cm", "property": "surface energy and band edges", "of": {"face": "(0 0 1)", "terminations": ["S, with Hg at 0.36 Å beneath it as cut", "Hg, with S at 0.47 Å beneath it as cut"]}, "method": {"name": "r²SCAN on a slab", "program": "dft"}, "notes": ["The cut breaks 11.5 Hg–S (2.55 to 2.56 Å) bonds per nm², for the two new faces together.", "The slab's two sides differ, so its energy and stress are their means, and any pair of numbers is in the order of the terminations.", "The slab is bare and stoichiometric. A learned potential (PET-OMat) chose its cut.", "The values leave out spin–orbit coupling."], "caution": "Some of these results are doubtful; see the notes after them.", "values": {"mean_surface_energy_J_per_m2": null, "ionisation_energy_eV": null, "electron_affinity_eV": null}, "structure": {"cell": {"a": 13.21, "b": 3.96, "c": 6.98, "beta": 99.4}, "sites": [["Hg", "2a", 0, 0, 0], ["Hg", "2a", 0.2428, 0, 0.7271], ["Zn", "2a", 0.4916, 0, 0.4785], ["Zn", "2a", 0.7483, 0, 0.2392], ["S", "2a", 0.1968, 0, 0.0686], ["S", "2a", 0.4386, 0, 0.7799], ["S", "2a", 0.6703, 0, 0.5165], ["S", "2a", 0.9279, 0, 0.317]], "relaxed_in": "r²SCAN", "starting_structure": "a calculated one from the Alexandria database", "slab": {"atoms": 24, "thickness_A": 20.7, "surface_cell": {"a": 3.96, "b": 6.9, "gamma": 106.7}}}, "ground_state": {"method": "r²SCAN", "program": "dft", "energy_above_hull_meV_per_atom": 29, "magnetic_order": "none"}, "notes_on_the_results": {"notes": ["As cut, the slab has an electric field inside, from a polar cut or from charge that passes between its sides, and it wasn't relaxed. Another termination of this face needn't have one. Such a field tilts a slab's levels, and makes its energy depend on its thickness. So its figures are unreliable, and none is given as a value.", "The remaining notes are on the crystal's structure and ground state.", "Without spin–orbit coupling, a narrow gap in r²SCAN of a compound of Sb, Te, Hg or Tl can be too wide as well as too narrow."], "on_the_method": {"known_error": "None applies, since it gives no value."}}, "run_times": {"this_property": ["The learned potential PET-OMat, first guess at the structure, which DFT may not use (8 atoms): 7 s on 4 vCPUs (AMD EPYC).", "The learned potential PET-OMat, screening and relaxations of candidate slabs, 5 runs (at most 128 atoms): from 69 s (1 face) to 4.7 min (15 faces) on 16 vCPUs (AMD EPYC), summing to 10 min.", "r²SCAN relaxation in a fixed cell, 4 runs (cell with vacuum): from 32 s (48 atoms, 6 k-points, 4 steps) to 69 s (72 atoms, 8 k-points, 5 steps) on 16 vCPUs (AMD EPYC), summing to 3.4 min.", "r²SCAN single point, 23 runs: from 10 s (8 atoms, 255 k-points) to 2.2 min (48 atoms, 56 k-points, cell with vacuum) on 16 vCPUs (AMD EPYC), summing to 20 min.", "r²SCAN single point, 2 runs (8 atoms): 19 s (320 k-points) and 24 s (224 k-points) on 4 vCPUs (AMD EPYC).", "r²SCAN single point with band energies, 2 runs (72 atoms, cell with vacuum): 2.9 min (15 k-points, bands at 17 k-points) and 3.4 min (16 k-points, bands at 15 k-points) on 16 vCPUs (AMD EPYC).", "r²SCAN single point with band energies, 2 runs (8 atoms, bands at 1 k-point): 10 s (80 k-points) and 10 s (135 k-points) on 4 vCPUs (AMD EPYC).", "HSE06 single point (8 atoms, 80 k-points): 17 s on 16 vCPUs (AMD EPYC).", "HSE06 single point, 2 runs (48 atoms, cell with vacuum): 2.2 min (5 k-points) and 2.8 min (6 k-points) on 16 vCPUs (AMD EPYC).", "Together these used 12 vCPU-hours.", "These runs were for 7 cuts of its faces together."]}}